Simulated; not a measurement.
{"formula": "CaBi2FeO6", "space_group": "R3", "property": "piezoelectric response", "method": {"name": "r²SCAN+U (U = 2.5 eV on Fe), from the Berry phases and stresses of strained cells, the Born charges and the vibrations at Γ, at 0 K, with those charges from Berry phases, and with the electronic permittivity in HSE06, in its magnetic order and averaged over that order's domains", "program": "dft", "known_error": "In our tests of r²SCAN on three crystals like wurtzite, d₃₃ was 2 to 20% from the measured one, and a soft crystal's coefficients, or those whose electrons' and atoms' parts largely cancel, can be much further off; none of those tests was on a magnet."}, "notes": ["Perturbation theory here doesn't take r²SCAN with spin, so the electronic permittivity, on which k² and g rest in part, is HSE06's. In our tests HSE06's electronic permittivity was 5% below the measured one in MnO, and 7 to 25% below PBEsol+U's in four oxides.", "The coefficients are the independent ones of one structural domain, in Voigt's notation, with x along a and y in the plane of a and b. e is for a held strain, and d for a free crystal. Both change sign in the inverted crystal.", "The values leave out spin–orbit coupling.", "The remaining notes are on the crystal's structure and ground state.", "In our tests on oxides, the gap in r²SCAN with a U missed measured ones by 0.5 eV on average, and was about as often too wide as too narrow.", "r²SCAN+U can choose the wrong magnetic order, or give one to a crystal that really has none."], "caution": "The crystal's structure or ground state is in some doubt; see the notes after the results.", "values": {"largest_longitudinal_e_C_per_m2": 2.4, "largest_longitudinal_d_pC_per_N": 23.3, "largest_shear_d_pC_per_N": 44.1, "size_of_hydrostatic_d_pC_per_N": 11.3, "largest_longitudinal_g_mV_m_per_N": 61.4, "largest_thickness_coupling_k2_percent": 10.1, "largest_shear_thickness_coupling_k2_percent": 15.6, "largest_clamped_film_e31f_C_per_m2": 2.51, "largest_harvesting_figure_GPa": 18.9, "e_C_per_m2": {"e11": -1.18, "e14": -0.86, "e15": -0.95, "e22": -0.66, "e31": -1.89, "e33": -0.75}, "d_pC_per_N": {"d11": -17.3, "d14": -21.9, "d15": -18.9, "d22": -7.8, "d31": -6.2, "d33": 1.2}, "elastic_constants_GPa": {"C11": 194, "C12": 122, "C13": 72.7, "C33": 132, "C44": 44.8, "C14": -3.9, "C15": 1.3}}, "structure": {"cell": {"a": 5.705, "c": 14.841}, "sites": [["Ca", "3a", 0, 0, 0], ["Bi", "3a", 0, 0, 0.2153], ["Bi", "3a", 0, 0, 0.7224], ["Fe", "3a", 0, 0, 0.5083], ["O", "9b", 0.0001, 0.7266, 0.6071], ["O", "9b", 0.0075, 0.4047, 0.7811]], "relaxed_in": "r²SCAN+U (U = 2.5 eV on Fe)", "starting_structure": "a calculated one from the Alexandria database"}, "ground_state": {"method": "r²SCAN+U", "program": "dft", "energy_above_hull_meV_per_atom": 86, "magnetic_order": "antiferromagnetic", "kind_of_order_is_decided_in_this_method": false}, "notes_on_the_results": {"notes": ["The longitudinal e is largest in size along (x, y, z) = (−0.30, 0.82, 0.48), at −2.40 C/m². Of that, −0.06 comes from the electrons with the atoms held, and −2.34 from the atoms' shifts.", "A plate's most nearly longitudinal thickness vibration has a coupling k² of up to 10.1%, with the plate's normal along (x, y, z) = (−0.28, 0.76, 0.59). Along it, the static permittivity with the cell held is 32.3, and the stiffness against stretching is 176 GPa. A shear thickness vibration's k² is up to 15.6%, with the normal along (x, y, z) = (0.21, 0.97, 0.13). Its motion is along (x, y, z) = (−0.60, 0.02, 0.80), with an e of 1.58 C/m² in size and a stiffness at zero field of 44.2 GPa. The static permittivity along that normal is 34.5.", "In a film that its substrate holds in the plane, the transverse coefficient e₃₁,f, which is the charge on its faces for a stretch in the plane, is up to 2.51 C/m² in size, with the film's normal along (x, y, z) = (−0.37, 0.92, 0.12). With that normal, e₃₁,f is +2.51 C/m² for a stretch along (x, y, z) = (0.85, 0.28, 0.44), against +0.28 for one across that. Of the +2.51, +0.27 comes from the electrons with the atoms held, and +2.24 from the atoms' shifts. The harvesting figure e₃₁,f²/ε is up to 18.9 GPa, with the normal along (x, y, z) = (−0.37, 0.92, 0.14), where the film's relative permittivity is 37.8.", "In size, the largest longitudinal d is 23.3 pC/N, along (x, y, z) = (−0.35, 0.88, 0.32). The largest voltage coefficient g of a plate with electrodes on its faces, which is d over the free crystal's permittivity, both along its normal, is 61.4 mV m/N, along (x, y, z) = (−0.35, 0.86, 0.38). The largest shear coefficient of any cut is 44.1 pC/N in size, with the field along (x, y, z) = (0.16, 0.97, 0.17), and the shear in a plane that contains the field. The hydrostatic coefficient, which is the polarisation that an equal pressure on all sides gives, is 11.3 pC/N in size. For a field along the polar axis, in whichever sense gives the larger result, the least of the three principal strain coefficients is −1.3 pC/N.", "A comparison in PBEsol, with a U of 3.5 eV on Fe, on the crystal relaxed again, gave no result. In PBEsol+U the least direct gap is only 0.16 eV, under our limit of 0.3 eV, below which the response to a field may not be converged. That relaxation, and any run in PBEsol with phonons or Berry phases, count in this record's times, but not in its values.", "The remaining notes are on the crystal's structure and ground state.", "The magnetic order is undecided, since the states that were compared may fill their orbitals differently.", "In its magnetic order, a distortion strains the crystal by up to 0.4% and shifts atoms by up to 0.03 Å, which is averaged out in the structure that is given."]}, "run_times": {"this_property": ["r²SCAN+U finite-difference Γ-point phonons with their ground state (20 atoms, 168 k-points, spin-polarised): 34 min on 16 vCPUs (AMD EPYC).", "r²SCAN+U single point with Berry-phase polarisation, 74 runs (20 atoms, spin-polarised): from 36 s to 84 s (both of those: 196 k-points) on 16 vCPUs (AMD EPYC), summing to 73 min.", "HSE06 single point (20 atoms, 32 k-points, spin-polarised): 8.0 min on 16 vCPUs (AMD EPYC).", "HSE06 DFPT permittivity and Born charges with their ground state (20 atoms, 32 k-points, further k-points of its own for the field's response, spin-polarised): 8.3 min on 32 vCPUs (AMD EPYC).", "PBEsol+U single point, 4 runs (20 atoms, spin-polarised): from 16 s (24 k-points, light settings) to 22 s (32 k-points) on 4 vCPUs (AMD EPYC), summing to 77 s.", "PBEsol+U single point, 2 runs (20 atoms, spin-polarised): 29 s (192 k-points) and 36 s (168 k-points) on 16 vCPUs (AMD EPYC).", "PBEsol+U search for the lowest filling of the orbitals, 2 runs (20 atoms, 12 k-points, spin-polarised, light settings): 18 to 29 s each on 4 vCPUs (AMD EPYC).", "PBEsol+U relaxation (20 atoms, 75 k-points, spin-polarised, 6 steps): 26 s on 16 vCPUs (AMD EPYC).", "PBEsol+U single point with band energies, 3 runs (20 atoms, 168 k-points, spin-polarised): from 36 s (bands at 15 k-points) to 91 s (bands at 276 k-points) on 16 vCPUs (AMD EPYC), summing to 2.9 min.", "Together these used 36 vCPU-hours."]}}